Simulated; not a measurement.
{"layers_of": "Cp", "formula": "C5H5", "series": "Only the coverage changes.", "abbreviations": {"Cp": "cyclopentadienyl, C5H5"}, "face": "Rh(111)", "about": "Part of a network of reactions for the thermal atomic layer deposition of Rh on itself. The slab was cut from the crystal at rev-vdW-DF2's lattice (a = 3.811 Å), and is 6.6 Å thick, with its lowest 50% of atoms held. In rev-vdW-DF2's tests of this slab with Cl, CO and an adatom, a finer k-mesh than the energies' moved an energy of adsorption by up to 0.01 eV (0.6%), a wider cell (where the site was the same) by 0.04 eV (2.1%), and more held layers by 0.06 eV (3.0%), where the percentages are of those energies' mean size. The clean slab has no moment in rev-vdW-DF2, but r²SCAN+rVV10 has a magnetic state that is 3 meV an atom lower, which isn't used.", "method": "Plane-wave PAW DFT in our DFT code. rev-vdW-DF2 made the structures and vibrations, from starts that learned potentials proposed, and r²SCAN+rVV10, optB88-vdW and RPBE are single points on those structures. optB88-vdW is close kin to rev-vdW-DF2, so their agreement shows little. RPBE has no dispersion, so it binds large fragments too weakly, to the slab and to each other. A star marks what is adsorbed. Energies are electronic, with no zero-point energy unless they say so. PET-MAD ran with D3 dispersion. The slab is Rh100, with its lowest 50 atoms held, in a cell of 1.57 nm² by 25 Å, with a dipole correction. Its k-mesh is 2×2 shifted for structures and 3×3 for energies, which are extrapolated from a Gaussian smearing of 0.2 eV. Each energy had a search for lower electronic states. rev-vdW-DF2's also tested for a magnet, and the other methods have spin only where it found one. Each layer is the lowest that was found with every copy whole and touching the slab, and with no atom of the slab over about 1.8 Å from its site. It has to repeat with the cell, so an order that doesn't fit is missed. Copies may not come within bonding distance, of about 1.25 single bonds, except by metal, Si or B atoms, or as bare P. Nothing here tests a layer against breaking up, or against a compound of the film. The cell holds only a few copies, and some counts can't pack evenly in it. So where the binding jumps, and by how much, depends on the cell as well as on the ligand. ", "known_errors": ["Against 9 binding energies of H, O and small molecules on Ru, Rh and Ir, derived from measurements, the mean absolute error was 0.33 eV (29% of the mean size) in rev-vdW-DF2, 0.49 (43%) in r²SCAN+rVV10, 0.33 (29%) in optB88-vdW and 0.29 (25%) in RPBE. In rev-vdW-DF2, all of them were too strong. RPBE's error is mostly that of NH₃ and two alkanes, which it binds too weakly or not at all. In rev-vdW-DF2, 7 differences between them of over 0.2 eV (0.61 on average) were 25% off, and 100% had the right sign. So rev-vdW-DF2 missed our pass mark (0.2 eV and 25%, with differences under 50% off and 85% right in sign). Trends between faces are barely tested. No measured case had a halogen, a precursor or a large ligand, or was on Mo or a compound.", "Against the 7 densest layers seen in vacuum on Ru and Rh, the mean absolute error was 0.10 of a layer (17% of the mean size) in rev-vdW-DF2, 0.14 (23%) in r²SCAN+rVV10, 0.10 (17%) in optB88-vdW and 0.08 (14%) in RPBE. Ours end where one more molecule binds by under 30 kT, partly at assumed temperatures, and Cl's and Br's were 56% and 31% too dense in rev-vdW-DF2, though slow sticking may limit the measured ones. Against 2 measured falls of binding with coverage on Ru, the mean absolute error was 0.18 eV (41% of the mean size) in rev-vdW-DF2, 0.15 (34%) in r²SCAN+rVV10, 0.18 (40%) in optB88-vdW and 0.07 (16%) in RPBE. So rev-vdW-DF2 met our pass mark (20% in the layers, and 0.2 eV and 50% in the falls). No measured case was of a large ligand, or on Mo or a compound.", "For 42 random fragments and faces, a search twice as long from another seed differed by 0.010 eV a copy on average over 216 counts (4% of their mean change with coverage), and 0.24 at worst, where no atom of the slab had moved by over 0.8 Å. Where one had, it was 0.037 eV a copy on average over 69 counts (11% of their mean change with coverage), and 0.23 at worst.", "In 54 random cases with no spin in the narrower cells, VASP's r²SCAN+rVV10 gave the changes in a copy's mean energy with coverage within 0.011 eV of this program's on average (2.4% of their mean size), and 0.05 eV at worst."], "search": "At each count the learned potential PET-MAD began 80 to 96 relaxations, of ordered and random arrangements and of changes to the lowest. Another learned potential also ranked the lowest, with short anneals. DFT relaxed up to 4 of each count, and a lower one may exist.", "reaction": "5 CH4(g) → (Cp)* + 7.5 H2(g)", "how_to_read": "A further copy's energy is the mean for those added since the row before. Structures have z from the clean slab's highest atom, and leave out H. Distances between copies leave out H.", "clean_face_in_rev-vdW-DF2": {"sides_Å": [[13.48, 0.0], [-6.74, 11.67]], "repeats_of_its_smallest_cell": 25, "work_function_eV": 5.42, "highest_atoms_Å": "Rh 0.00 0.00 -2.17; Rh -1.35 2.33 -2.17; Rh -2.70 4.67 -2.17; Rh -4.04 7.00 -2.17; Rh -5.39 9.34 -2.17; Rh 2.69 0.00 -2.17; Rh 1.35 2.33 -2.17; Rh 0.00 4.67 -2.17; Rh -1.35 7.00 -2.17; Rh -2.70 9.34 -2.17; Rh 5.39 0.00 -2.17; Rh 4.04 2.33 -2.17; Rh 2.69 4.67 -2.17; Rh 1.35 7.00 -2.17; Rh 0.00 9.34 -2.17; Rh 8.08 0.00 -2.17; Rh 6.74 2.33 -2.17; Rh 5.39 4.67 -2.17; Rh 4.04 7.00 -2.17; Rh 2.69 9.34 -2.17; Rh 10.78 0.00 -2.17; Rh 9.43 2.33 -2.17; Rh 8.08 4.67 -2.17; Rh 6.74 7.00 -2.17; Rh 5.39 9.34 -2.17; Rh 0.00 1.55 0.00; Rh -1.34 3.89 0.00; Rh -2.69 6.22 0.00; Rh -4.04 8.56 0.00; Rh -5.39 10.89 0.00; Rh 2.70 1.55 0.00; Rh 1.35 3.89 0.00; Rh 0.00 6.22 0.00; Rh -1.34 8.56 0.00; Rh -2.69 10.89 0.00; Rh 5.39 1.55 0.00; Rh 4.05 3.89 0.00; Rh 2.70 6.22 0.00; Rh 1.35 8.56 0.00; Rh 0.00 10.89 0.00; Rh 8.09 1.55 0.00; Rh 6.74 3.89 0.00; Rh 5.39 6.22 0.00; Rh 4.05 8.56 0.00; Rh 2.70 10.89 0.00; Rh 10.78 1.55 0.00; Rh 9.44 3.89 0.00; Rh 8.09 6.22 0.00; Rh 6.74 8.56 0.00; Rh 5.39 10.89 0.00"}, "layers": [{"copies": 1, "per_nm²": 0.6, "each_further_copy_eV": {"rev-vdW-DF2": 3.55, "r²SCAN+rVV10": 3.98, "optB88-vdW": 3.63, "RPBE": 5.49, "range": "1.94 eV, 47% of their mean size (0.43 eV without RPBE)", "signs": "agree"}, "in_rev-vdW-DF2": {"copies_by_their_bonds": {"C to 1 Rh (×5)": 1}, "bonds_to_the_slab_Å": {"C–Rh": "2.12 to 2.21"}, "mean_bader_charge_e": -0.11, "work_function_eV": 4.83, "largest_move_of_a_slab_atom_Å": 0.16, "structure_Å": "C -3.55 5.92 2.17; C -2.59 6.99 2.20; C -3.34 8.26 2.20; C -4.74 7.96 2.17; C -4.91 6.49 2.11"}}, {"copies": 2, "per_nm²": 1.3, "each_further_copy_eV": {"rev-vdW-DF2": 3.68, "r²SCAN+rVV10": 4.11, "optB88-vdW": 3.77, "RPBE": 5.64, "range": "1.96 eV, 46% of their mean size (0.43 eV without RPBE)", "signs": "agree"}, "mean_of_all_copies_eV": {"rev-vdW-DF2": 3.61, "r²SCAN+rVV10": 4.05, "optB88-vdW": 3.7, "RPBE": 5.56}, "in_rev-vdW-DF2": {"copies_by_their_bonds": {"C to 1 Rh (×5)": 2}, "bonds_to_the_slab_Å": {"C–Rh": "2.11 to 2.21"}, "to_the_nearest_other_copy_Å": "4.78", "mean_bader_charge_e": -0.16, "work_function_eV": 4.38, "largest_move_of_a_slab_atom_Å": 0.17, "structure_Å": "C 3.44 3.41 2.20; C 3.88 4.78 2.17; C 2.70 5.67 2.11; C 1.52 4.78 2.17; C 1.96 3.41 2.20; C -1.96 8.09 2.20; C -1.52 9.45 2.17; C -2.70 10.34 2.11; C -3.88 9.46 2.17; C -3.44 8.09 2.20"}}, {"copies": 3, "per_nm²": 1.9, "each_further_copy_eV": {"rev-vdW-DF2": 3.78, "r²SCAN+rVV10": 4.21, "optB88-vdW": 3.85, "RPBE": 5.75, "range": "1.97 eV, 45% of their mean size (0.43 eV without RPBE)", "signs": "agree"}, "mean_of_all_copies_eV": {"rev-vdW-DF2": 3.67, "r²SCAN+rVV10": 4.1, "optB88-vdW": 3.75, "RPBE": 5.63}, "in_rev-vdW-DF2": {"copies_by_their_bonds": {"C to 1 Rh (×5)": 3}, "bonds_to_the_slab_Å": {"C–Rh": "2.12 to 2.20"}, "to_the_nearest_other_copy_Å": "4.46", "mean_bader_charge_e": -0.2, "work_function_eV": 4.02, "largest_move_of_a_slab_atom_Å": 0.17, "structure_Å": "C 5.39 5.67 2.11; C 6.58 4.79 2.17; C 6.15 3.42 2.20; C 4.67 3.40 2.20; C 4.21 4.77 2.17; C 2.58 11.64 2.20; C 3.56 10.59 2.17; C 4.91 11.18 2.11; C 4.72 12.64 2.17; C 3.31 12.93 2.20; C -3.56 8.83 2.11; C -3.39 10.30 2.17; C -1.98 10.61 2.20; C -1.24 9.33 2.20; C -2.19 8.26 2.17"}}, {"copies": 4, "per_nm²": 2.5, "each_further_copy_eV": {"rev-vdW-DF2": 3.92, "r²SCAN+rVV10": 4.35, "optB88-vdW": 3.99, "RPBE": 6.15, "range": "2.23 eV, 48% of their mean size (0.43 eV without RPBE)", "signs": "agree"}, "mean_of_all_copies_eV": {"rev-vdW-DF2": 3.73, "r²SCAN+rVV10": 4.16, "optB88-vdW": 3.81, "RPBE": 5.76}, "in_rev-vdW-DF2": {"copies_by_their_bonds": {"C to 1 Rh (×5)": 4}, "bonds_to_the_slab_Å": {"C–Rh": "2.12 to 2.20"}, "to_the_nearest_other_copy_Å": "3.53 to 3.93", "mean_bader_charge_e": -0.25, "work_function_eV": 3.81, "largest_move_of_a_slab_atom_Å": 0.18, "structure_Å": "C 2.45 2.43 2.17; C 2.02 1.06 2.20; C 0.54 1.05 2.20; C 0.09 2.42 2.16; C 1.27 3.32 2.11; C -4.14 7.77 2.20; C -3.19 8.84 2.17; C -1.82 8.29 2.10; C -1.98 6.82 2.16; C -3.38 6.50 2.20; C 3.56 6.00 2.17; C 2.59 7.06 2.20; C 3.32 8.34 2.19; C 4.73 8.05 2.16; C 4.92 6.58 2.11; C 6.08 3.24 2.16; C 7.48 3.56 2.20; C 8.24 2.29 2.19; C 7.29 1.21 2.16; C 5.92 1.77 2.10"}}, {"copies": 5, "per_nm²": 3.2, "each_further_copy_eV": {"rev-vdW-DF2": 5.95, "r²SCAN+rVV10": 6.38, "optB88-vdW": 6.15, "RPBE": 8.82, "range": "2.87 eV, 42% of their mean size (0.43 eV without RPBE)", "signs": "agree"}, "mean_of_all_copies_eV": {"rev-vdW-DF2": 4.18, "r²SCAN+rVV10": 4.61, "optB88-vdW": 4.28, "RPBE": 6.37}, "in_rev-vdW-DF2": {"copies_by_their_bonds": {"C to 1 Rh (×5)": 5}, "bonds_to_the_slab_Å": {"C–Rh": "2.06 to 2.26"}, "to_the_nearest_other_copy_Å": "2.98 to 3.08", "mean_bader_charge_e": -0.27, "work_function_eV": 3.68, "largest_move_of_a_slab_atom_Å": 0.19, "structure_Å": "C 9.89 1.24 2.12; C 10.88 2.28 2.17; C 10.17 3.57 2.20; C 8.76 3.32 2.16; C 8.55 1.86 2.08; C -1.02 5.79 2.12; C 0.01 6.78 2.21; C -0.62 8.10 2.19; C -2.05 7.90 2.13; C -2.33 6.47 2.06; C 5.91 11.23 2.21; C 5.53 9.86 2.13; C 6.75 9.03 2.05; C 7.87 9.96 2.12; C 7.38 11.31 2.19; C 4.89 -0.79 2.22; C 5.99 0.13 2.06; C 5.37 1.49 2.00; C 3.90 1.32 2.05; C 3.66 -0.09 2.22; C 4.70 6.73 2.19; C 5.22 5.40 2.16; C 4.09 4.46 2.08; C 2.87 5.28 2.12; C 3.24 6.67 2.17"}}, {"copies": 6, "per_nm²": 3.8, "each_further_copy_eV": {"rev-vdW-DF2": 7.68, "r²SCAN+rVV10": 8.25, "optB88-vdW": 7.62, "RPBE": 9.77, "range": "2.15 eV, 26% of their mean size (0.63 eV without RPBE)", "signs": "agree"}, "mean_of_all_copies_eV": {"r²SCAN+rVV10": 5.21, "optB88-vdW": 4.83, "RPBE": 6.94}, "in_rev-vdW-DF2": {"copies_by_their_bonds": {"C to 1 Rh (×5)": 5, "C to 1 Rh": 1}, "bonds_to_the_slab_Å": {"C–Rh": "2.06 to 2.37"}, "to_the_nearest_other_copy_Å": "2.72 to 3.03", "mean_bader_charge_e": -0.26, "work_function_eV": 3.91, "largest_move_of_a_slab_atom_Å": 0.27, "structure_Å": "C -3.45 8.42 2.18; C -4.20 9.62 2.16; C -3.26 10.73 2.15; C -1.94 10.19 2.10; C -2.01 8.74 2.09; C 0.87 7.29 2.90; C 1.50 7.15 4.12; C 2.09 8.42 4.46; C 1.86 9.31 3.43; C 1.11 8.64 2.38; C 2.50 3.43 2.00; C 1.12 3.73 2.16; C 0.37 2.45 2.27; C 1.33 1.40 2.19; C 2.66 1.98 2.02; C 7.01 3.21 2.12; C 7.91 2.01 2.15; C 7.09 0.84 2.12; C 5.70 1.27 2.14; C 5.67 2.70 2.14; C 4.23 7.60 2.12; C 5.46 6.79 2.08; C 6.58 7.75 2.15; C 6.04 9.09 2.15; C 4.58 8.99 2.14; C 11.91 4.56 2.25; C 11.19 5.82 2.20; C 9.80 5.52 2.02; C 9.66 4.08 2.00; C 10.98 3.49 2.09"}}], "denser_layers": "The search stopped once further copies bound over 3.5 eV more weakly than a lone one on PET-MAD. Beyond 5 in the cell further copies bind over 3.5 eV more weakly than a lone one in rev-vdW-DF2, so those rows are forced packings. A real layer may saturate well before that.", "whether_the_methods_agree_on_further_copies": {"margin_eV": 0.05, "on_each_member's_sign": {"agree": 6, "disagree": 0}, "on_each_pair's_order": {"agree": 15, "disagree": 0}}, "run_times": ["a search for a fragment's layers with the learned potential PET-MAD (160 atoms): 1,438 s on 16 vCPUs (AMD EPYC).", "anneals by molecular dynamics, and relaxations with a learned potential, and not DFT, 6 runs (110 to 160 atoms): 98 to 133 s each on one shared H100.", "relaxations with a learned potential, and not DFT, 6 runs (110 to 160 atoms): 1 to 2 s each on one shared H100.", "rev-vdW-DF2 relaxation of a slab in our DFT code, 25 runs (100 to 160 atoms): 59 to 397 s each on 16 vCPUs (AMD EPYC).", "rev-vdW-DF2 single point on a slab in our DFT code, with a search for lower electronic states, 8 runs (100 to 160 atoms): 37 to 943 s each on 16 vCPUs (AMD EPYC).", "r²SCAN+rVV10 single point on a slab in our DFT code, with a search for lower electronic states, 7 runs (100 to 160 atoms): 287 to 460 s each on 16 vCPUs (AMD EPYC).", "optB88-vdW single point on a slab in our DFT code, with a search for lower electronic states, 7 runs (100 to 160 atoms): 75 to 134 s each on 16 vCPUs (AMD EPYC).", "RPBE single point on a slab in our DFT code, with a search for lower electronic states, 7 runs (100 to 160 atoms): 57 to 86 s each on 16 vCPUs (AMD EPYC)."]}